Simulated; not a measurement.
{"formula": "YMgCo", "space_group": "Cmcm", "property": "magnetic ground state among collinear orders", "method": {"name": "r²SCAN", "program": "dft", "known_error": "On metals of V to Ni other than oxides and halides in our tests, it told rightly whether a magnet has a net moment or is an antiferromagnet in 82 of 96, made strong magnets' net moments 14% too large on average, and gave moments to 13 of 22 that have no magnetic order. Its competing phases and elements may have used any of our builds. Put on one zero, their energies agreed within 0.13 meV per atom in nine of ten, but about one magnetic run in fifty ended in another state."}, "notes": ["The moments are spins alone, and a site's is that within a sphere whose radius is about 0.4 of its atom's shortest bond.", "r²SCAN puts the magnetic metals Cr, Fe and Co too low in energy beside many of their compounds, so one that has been made can seem unstable, most of all where that element is among its competing phases.", "Plain r²SCAN's moments in the antiferromagnetic metals that we tested were about right where the measured ones are large, but 1 to 2 μB too high where those are about 2 μB or less. Plain r²SCAN also gives moments, small or large, to many metals that have no magnetic order."], "caution": "Some of these results are doubtful; see the notes after them.", "structure": {"cell": {"a": 3.947, "b": 17.55, "c": 3.808}, "sites": [["Y", "4c", 0, 0.0888, 0.25], ["Mg", "4c", 0, 0.2969, 0.25], ["Co", "4c", 0, 0.4671, 0.25]], "relaxed_in": "r²SCAN", "starting_structure": "a calculated one from the Alexandria database"}, "values": {"magnetic_order": "antiferromagnetic", "kind_of_order_is_decided_in_this_method": true, "net_moment_μB_per_formula_unit": 0.0, "site_moments_μB": {"Mg": [0.04, -0.04], "Co": [1.51, -1.51]}, "list_of_orders": [{"order": "the ground state's order (spins opposed in none of the Co–Co pairs at 2.23 Å, all at 3.93 Å and half at 8.10 Å)", "energy_meV_per_magnetic_atom": -39}, {"order": "spins opposed in none of the Co–Co pairs at 2.23 Å, none at 3.93 Å and all at 8.10 Å", "energy_meV_per_magnetic_atom": -0.9}, {"order": "parallel spins", "energy_meV_per_magnetic_atom": 0}, {"order": "spins opposed in half of the Co–Co pairs at 2.23 Å, none at 3.93 Å and half at 8.10 Å (1.1 μB on Co)", "energy_meV_per_magnetic_atom": 139}, {"order": "spins opposed in all of the Co–Co pairs at 2.23 Å, none at 3.93 Å and all at 8.10 Å (0.8 μB on Co)", "energy_meV_per_magnetic_atom": 181}]}, "ground_state": {"method": "r²SCAN", "program": "dft", "energy_above_hull_meV_per_atom": 14}, "notes_on_the_results": {"notes": ["By their coarse meshes of k-points, the list's energies can be several meV off.", "Spins are parallel out to 3.81 Å, and opposed in all of the Co–Co pairs at 3.95 Å and in all at 4.53 Å. The spins form alternating (110) layers, 3.9 Å apart.", "This is the lowest state found from nine collinear starts. The list's distances and energies, per Co, are from rougher runs with fewer k-points, on the structure relaxed from parallel spins. With the two compared states relaxed and with the full k-points, this state lies 42 meV per Co below parallel spins. The list leaves out further states, from +151 up."]}}